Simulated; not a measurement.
{"formula": "HfMnRh4Zn2", "space_group": "P4/mmm", "property": "magnetic ground state among collinear orders", "method": {"name": "r²SCAN", "program": "dft", "known_error": "On metals of V to Ni other than oxides and halides in our tests, it told rightly whether a magnet has a net moment or is an antiferromagnet in 82 of 96, made strong magnets' net moments 14% too large on average, and gave moments to 13 of 22 that have no magnetic order. Its competing phases and elements may have used any of our builds. Put on one zero, their energies agreed within 0.13 meV per atom in nine of ten, but about one magnetic run in fifty ended in another state."}, "notes": ["The moments are spins alone, and a site's is that within a sphere whose radius is about 0.4 of its atom's shortest bond.", "The values with spin–orbit coupling rest on a further run, with no atom moved and the spins started along c. All the others leave it out.", "Plain r²SCAN's moments in the antiferromagnetic metals that we tested were about right where the measured ones are large, but 1 to 2 μB too high where those are about 2 μB or less. Plain r²SCAN also gives moments, small or large, to many metals that have no magnetic order."], "caution": "Some of these results are doubtful; see the notes after them.", "values": {"magnetic_order": "antiferromagnetic", "kind_of_order_is_decided_in_this_method": true, "net_moment_μB_per_formula_unit": 0.0, "site_moments_μB": {"Mn": [3.86, -3.86], "Rh": [0.07, -0.07, 0.0]}, "with_spin_orbit": {"sizes_of_spin_moments_μB": {"Mn": 3.86}}, "without_it_on_the_same_k_points": {"sizes_of_spin_moments_μB": {"Mn": 3.86}}, "list_of_orders": [{"order": "the ground state's order (spins opposed in half of the Mn–Mn pairs at 4.34 Å and all at 6.11 Å)", "energy_meV_per_magnetic_atom": -110}, {"order": "spins opposed in half of the Mn–Mn pairs at 4.34 Å and none at 6.11 Å", "energy_meV_per_magnetic_atom": -86}, {"order": "spins opposed in none of the Mn–Mn pairs at 4.34 Å and all at 6.11 Å", "energy_meV_per_magnetic_atom": -39}, {"order": "spins opposed in all of the Mn–Mn pairs at 4.34 Å and all at 6.11 Å", "energy_meV_per_magnetic_atom": -36}, {"order": "parallel spins", "energy_meV_per_magnetic_atom": 0}]}, "structure": {"cell": {"a": 4.327, "c": 6.121}, "sites": [["Hf", "1a", 0, 0, 0], ["Mn", "1d", 0.5, 0.5, 0.5], ["Rh", "4i", 0, 0.5, 0.2585], ["Zn", "1b", 0, 0, 0.5], ["Zn", "1c", 0.5, 0.5, 0]], "relaxed_in": "r²SCAN", "starting_structure": "a calculated one from the Open Quantum Materials Database"}, "ground_state": {"method": "r²SCAN", "program": "dft", "energy_above_hull_meV_per_atom": 0}, "notes_on_the_results": {"notes": ["By their coarse meshes of k-points, the list's energies can be several meV off.", "Spins are opposed in half of the Mn–Mn pairs at 4.33 Å and in all at 6.12 Å. The spins form alternating (101) layers, 3.5 Å apart.", "This is the lowest state found from six collinear starts. The list's distances and energies, per Mn, are from rougher runs with fewer k-points, on the structure relaxed from parallel spins. With the two compared states relaxed and with the full k-points, this state lies 112 meV per Mn below parallel spins. The list leaves out further states, from −5.5 up."]}}